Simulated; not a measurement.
{"formula": "Y2ZrZn", "space_group": "P4/mmm", "property": "optical response and colour of a metal", "method": {"name": "r²SCAN", "program": "dft", "known_error": "In our tests on 21 metals, its reflectance near 633 nm missed the measured one by 4 percentage points in the median, but by 19 to 28 in copper, TiN and AuAl₂, and in an earlier test by 38 in VN."}, "notes": ["The spectrum is that of independent particles, without local fields or spin–orbit coupling. The free electrons' damping isn't calculated, but taken as 0.1 eV. The transitions between bands are smeared by 0.1 eV, and their lifetimes, which would smooth peaks and dips, are left out.", "A reflectance is a flat surface's at normal incidence, and the colour is that of its mirror reflection in daylight. They and ε are means over polarisations. The film is free-standing and has that mean ε, and the sunlight is AM1.5G. The sphere is far smaller than the wavelength, and a value for a range is a mean over photon energy. The dip is the lowest clear local minimum from 390 to 750 nm, and its place is only rough.", "These are the figures of the magnetic order that is given, and can change much with that order. The plasma energy and colour can be far off if the moments are false.", "The lowest plasmon is taken as the first energy at which ε₁ rises through zero with an ε₂ under 2, or under 5 if that zero is sharp. The strongest peak of energy loss can lie far higher. Over 8 eV ε₁ often grazes zero, so the plasmon can be many eV wide, and another zero could have counted. Its energy hasn't been tested against measurement.", "The remaining notes are on the crystal's structure and ground state.", "r²SCAN can give a metal moments that are too large, or that the real one lacks, and can choose the wrong order."], "values": {"unscreened_plasma_energy_of_free_electrons_eV": 2.45, "least_unscreened_plasma_energy_over_polarisations_eV": 2.03, "polarisation_of_plasmon_and_onset": "across c", "lowest_plasmon_eV": 13.56, "interband_onset_eV": null, "reflectance_percent": {"450 nm": 51, "550 nm": 51, "633 nm": 51, "650 nm": 52}, "permittivity_at_633_nm": {"ε1": -1.5, "ε2": 15}, "dip_in_reflectance": {"wavelength_nm": 480, "reflectance_percent": 48}, "interband_ε2": {"0.5 eV": 59, "0.75 eV": 60, "1 eV": 49, "1.25 eV": 30, "1.5 eV": 18, "2 eV": 15, "3 eV": 14, "5 eV": 5.3}, "plasmonic_quality_−ε1/ε2_at_633_nm": 0.1, "colour_CIELAB": {"L*": 76, "a*": 0, "b*": 0, "C*": 1}, "sunlight_absorbed_by_an_opaque_piece_percent": 41, "daylight_through_a_10_nm_film_percent": 28, "width_of_hyperbolic_range_eV": 0.0, "absorption_of_a_small_sphere_in_water_um2_per_um3": {"400 to 700 nm": 17, "700 to 1350 nm": 6.0}, "mean_interband_ε2_from_800_to_2500_nm": 44}, "structure": {"cell": {"a": 3.463, "c": 8.43}, "sites": [["Y", "2g", 0, 0, 0.2765], ["Zr", "1c", 0.5, 0.5, 0], ["Zn", "1d", 0.5, 0.5, 0.5]], "relaxed_in": "r²SCAN", "starting_structure": "a calculated one from the Alexandria database"}, "ground_state": {"method": "r²SCAN", "program": "dft", "energy_above_hull_meV_per_atom": 88, "magnetic_order": "antiferromagnetic"}, "notes_on_the_results": {"notes": ["The free electrons' plasma energy is 2.45 eV (2.6 across c and 2.0 along c). The plasmon is given for light polarised across c, where the crystal conducts best. That polarisation's ε₁ first rises through zero at 0.49 eV, but with an ε₂ of 58 that is too damped to count as a plasmon. The lowest zero that is sharp, or has little loss, is the plasmon at 13.56 eV.", "For light polarised across c, the ε₂ of the transitions between bands is already over 1 at 0.3 eV, the lowest energy that is looked at, so no onset is given. A clear window, in which it stays under 1 just above the plasmon, is looked for only where the plasmon lies under 5 eV.", "At 633 nm, depending on the polarisation, it reflects 48% across c and 56% along c, a contrast of 8 points.", "The absorption of a small sphere of it in water has no strong, clear peak between 0.5 and 5 eV, but rises to 97 μm² per μm³ by 5 eV. The sphere's plasmon needs ε₁ near −3.5 and a small ε₂.", "From 2.00 eV to 2.31 eV, ε₁ is negative for one polarisation and positive for another, and that is the widest of several such stretches. But to count as hyperbolic it has to be larger in size than ε₂ in both, and no such range is 0.05 eV wide. Within that stretch it comes nearest at 2.11 eV, where ε is 1.5 + 14i across c and −1.7 + 16i along c."]}, "run_times": {"this_property": ["r²SCAN single point with independent-particle optics (8 atoms, 1,176 k-points, 294-point k-mesh for the optics, 135 bands, k·p interpolation between the k-points, spin-polarised): 66 s on 16 vCPUs (AMD EPYC)."]}}